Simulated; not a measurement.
{"formula": "C12H6N4O2Zn", "space_group": "Pc", "property": "spontaneous polarisation and its reversal", "method": {"name": "r²SCAN+rVV10, with a search for a non-polar structure from which the Berry phase could be followed, at 0 K", "program": "The DFT code, with our own scripts for that search", "known_error": "The search can miss a real ferroelectric, as in our tests it did NaNO₂, which reverses by turning its groups."}, "notes": ["The remaining notes are on the crystal's structure and ground state.", "The gap in r²SCAN+rVV10 is typically 20 to 30% too narrow, by our tests."], "structure": {"cell": {"a": 4.766, "b": 10.628, "c": 10.413, "beta": 100.11}, "sites": [["Zn", "2a", -0.0048, 0.1453, -0.0009], ["C", "2a", 0.0223, 0.041, 0.7297], ["C", "2a", 0.0879, 0.7317, 0.2223], ["C", "2a", 0.1439, 0.5015, 0.2208], ["C", "2a", 0.1538, 0.1503, 0.6805], ["C", "2a", 0.2046, 0.3774, 0.6764], ["C", "2a", 0.2509, 0.3965, 0.1707], ["C", "2a", 0.3404, 0.1382, 0.5892], ["C", "2a", 0.3864, 0.6348, 0.0817], ["C", "2a", 0.4247, 0.4079, 0.0743], ["C", "2a", 0.4509, 0.2434, 0.5403], ["C", "2a", 0.4966, 0.475, 0.5332], ["C", "2a", 0.5352, 0.2932, 0.0195], ["O", "2a", 0.398, 0.1908, 0.0115], ["O", "2a", 0.7757, 0.301, 0.9837], ["N", "2a", 0.8126, 0.0776, 0.3524], ["N", "2a", 0.83, 0.1407, 0.2488], ["N", "2a", 0.9311, 0.0364, 0.8442], ["N", "2a", 0.9605, 0.0691, 0.1692], ["H", "2a", 0.0107, 0.4934, 0.2949], ["H", "2a", 0.2059, 0.3041, 0.2061], ["H", "2a", 0.3986, 0.0457, 0.5583], ["H", "2a", 0.5924, 0.233, 0.4701], ["H", "2a", 0.6355, 0.4672, 0.4616], ["H", "2a", 0.9368, 0.2796, 0.788]], "relaxed_in": "r²SCAN+rVV10", "starting_structure": "a measured one from the Crystallography Open Database"}, "values": {"spontaneous_polarisation_μC_per_cm2": null, "switching_barrier_upper_bound_meV_per_atom": null, "polar_well_depth_upper_bound_meV_per_atom": null, "ideal_switching_field_upper_bound_MV_per_cm": null}, "ground_state": {"method": "r²SCAN+rVV10", "program": "dft", "energy_above_hull_meV_per_atom": 232, "magnetic_order": "none"}, "notes_on_the_results": {"notes": ["No polarisation is given. It would be the change from a non-polar structure that lies halfway between the crystal and a copy with its whole polarisation reversed. No such structure was found in the crystal's own cell that the atoms could reach by moving directly, without colliding. A non-polar structure that leads to no such copy may still lie nearby. Each atom is taken straight to a nearby place of its kind in the reversed copy, so routes on which a group turns far, and most on which layers slide, aren't tried."]}}